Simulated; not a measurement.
{"formula": "Ti2W3As4", "space_group": "Cm", "property": "orbital make-up of the electronic states", "method": {"name": "r²SCAN, with Löwdin's projections of the states", "program": "our DFT code", "known_error": "In our tests on 61 crystals, our DFT code and VASP agreed within 0.05 eV on a centre and 1 point on a share nine times in ten, but another choice of orbitals often changes a share by 10 to 60% of itself, and typically moves a centre by 0.1 eV, or by 0.3 for an early metal's d and 0.7 for a metal's p."}, "notes": ["Our DFT code projects the states on free atoms' orbitals, made orthogonal by Löwdin's method, and our own script averages over energy, so counts and shares are approximate.", "A shell's centre is the mean energy of the middle 80% of its filled states, over all its element's atoms, and its marks are the means around their 10% and 90% points. Its count includes its share of the bonds, so a formally empty shell has one too.", "Energies are from the Fermi level, and states are counted down to −17 eV. A shell may have gaps between its marks, so its centre is a mean and needn't be a level. Weight in a distant band can pull a mark far out, and the centre too.", "Densities of states are of both spins, and are converged to about 5%, except beside narrow peaks and in dips. Those at the Fermi level are averaged over about 0.1 eV, so beside a steep edge they take in its tail.", "The rest of the states lies in shells that aren't named, such as most elements' outer s, or in no orbital, as between the atoms. Most metals' empty p shells aren't projected on, so their neighbours' counts and shares take in part of that weight.", "These states are calculated without spin–orbit coupling, which would split W 5d."], "caution": "The crystal's structure or ground state is in some doubt; see the notes after the results.", "values": {"filled_shells": {"Ti 3d": {"electrons_per_atom": 3.0, "centre_eV": -2.06, "lower_mark_eV": -5.6, "upper_mark_eV": -0.5}, "W 5d": {"electrons_per_atom": 5.2, "centre_eV": -2.94, "lower_mark_eV": -6.9, "upper_mark_eV": -0.9}, "As 4s": {"electrons_per_atom": 1.6, "centre_eV": -11.83, "lower_mark_eV": -13.0, "upper_mark_eV": -6.8}, "As 4p": {"electrons_per_atom": 3.5, "centre_eV": -4.14, "lower_mark_eV": -6.4, "upper_mark_eV": -1.8}}, "states_at_the_fermi_level_per_eV_per_atom": 0.31, "mean_states_per_eV_per_atom_in_ranges_from_the_fermi_level": {"−1.5 to 0 eV": 0.54, "−0.3 to 0 eV": 0.3, "0 to 0.3 eV": 0.44, "0 to 1.5 eV": 0.53}, "shares_at_the_fermi_level_percent": {"W 5d": 44, "Ti 3d": 37, "As 4p": 14, "As 4s": 1, "the rest": 5}, "states_at_the_fermi_level_per_eV_per_atom_of_its_element": {"Ti 3d": 0.52, "W 5d": 0.41, "As 4s": 0.008, "As 4p": 0.095}}, "structure": {"cell": {"a": 13.506, "b": 3.349, "c": 9.504, "beta": 134.31}, "sites": [["Ti", "2a", 0, 0, 0], ["Ti", "2a", 0.3658, 0, 0.6657], ["W", "2a", 0.0639, 0, 0.7351], ["W", "2a", 0.6725, 0, 0.607], ["W", "2a", 0.7413, 0, 0.349], ["As", "2a", 0.0842, 0, 0.3306], ["As", "2a", 0.3123, 0, 0.8956], ["As", "2a", 0.422, 0, 0.4364], ["As", "2a", 0.6451, 0, 0.0006]], "relaxed_in": "r²SCAN", "starting_structure": "a calculated one from the Alexandria database"}, "ground_state": {"method": "r²SCAN", "program": "our DFT code", "energy_above_hull_meV_per_atom": 94, "magnetic_order": "none"}, "notes_on_the_results": {"notes": ["Within 1.5 eV of the Fermi level the density of states, per eV and atom and averaged over about 0.1 eV, is highest (0.82) at −1.40 eV. Within 1.5 eV of the Fermi level it is lowest (0.27) at −0.10 eV.", "The remaining notes are on the crystal's structure and ground state.", "Another structure of this formula, one from the Materials Project in space group P4_2/m, lies 59 meV per atom below the crystal."]}, "run_times": {"this_property": ["Our DFT code, r²SCAN single point with density of states (9 atoms, 11×11×11 k-mesh, 21×21×21 k-mesh for the density of states): 8.1 min on 16 vCPUs (Intel Xeon)."]}}